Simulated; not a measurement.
{"formula": "SrIrGe2", "space_group": "Cmcm", "property": "Mössbauer parameters", "of": {"nucleus": "193Ir"}, "method": {"name": "r²SCAN", "program": "dft", "known_error": "These runs use's own PAW data, which differ from the ground state's."}, "notes": ["Spin–orbit coupling is left out, which can move the gradients at and beside Ir. In our tests it moved some heavy elements' by next to nothing, and Bi's in Bi₂Se₃ by over half.", "The line was fitted to shifts from −2.26 to +0.26 mm/s, so one outside that range may be further off."], "caution": "The crystal's structure or ground state is in some doubt; see the notes after the results.", "values": {"sites": {"Ir": {"isomer_shift_mm_per_s": 0.28, "quadrupole_splitting_mm_per_s": 2.28, "Vzz_1e21_V_per_m2": 13.6, "asymmetry": 0.72, "Vzz_axis": "along b"}}}, "structure": {"cell": {"a": 4.078, "b": 11.66, "c": 7.106}, "sites": [["Sr", "4c", 0, 0.0591, 0.25], ["Ir", "4c", 0, 0.7858, 0.25], ["Ge", "8f", 0, 0.3336, 0.0502]], "relaxed_in": "r²SCAN", "starting_structure": "a calculated one from the Alexandria database"}, "ground_state": {"method": "r²SCAN", "program": "dft", "energy_above_hull_meV_per_atom": 63, "magnetic_order": "none"}, "notes_on_the_results": {"notes": ["The parameters are for atoms at rest. Velocities are for the γ ray of 73 keV. The splitting has the sign of eQVzz, for the ground level's tabulated quadrupole moment Q of +751 mb (Stone, IAEA, INDC(NDS)-0833, 2021).", "By Löwdin's projections in the DFT code, Ir's d orbitals hold 8.10 electrons, and dxy + dx²−y² − (dxz + dyz)/2 − dz² is −0.15, with z along the axis of Vzz. These counts move charge from anions to cations, so they compare only between sites with like neighbours, and to about 0.03 electron. A positive imbalance makes Vzz more positive, but uneven p orbitals, which aren't counted, often outweigh it.", "The isomer shift is against Ir metal, from the density at the nucleus by a straight line that is fitted to the measured shifts of 7 sites. So few sites make the known error itself unsure, and five of them are complex ions, which we calculated in salts of our own choice.", "The remaining notes are on the crystal's structure and ground state.", "Another structure of this formula, one from Alexandria in space group Cmcm too but with its atoms arranged differently, lies 53 meV per atom below the crystal."]}, "run_times": {"this_property": ["r²SCAN single point with electric field gradients (8 atoms, 2,400 k-points): 3.3 min on 4 vCPUs (Intel Xeon).", "r²SCAN single point with electric field gradients on a coarser k-mesh as a check (8 atoms, 1,152 k-points): 1.7 min on 4 vCPUs (Intel Xeon).", "r²SCAN single point (8 atoms, 540 k-points): 19 s on 4 vCPUs (AMD EPYC).", "Together these used 21 vCPU-minutes."]}}